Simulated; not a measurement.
{"property": "adsorption energy", "adsorbate": "AcOH", "adsorbate_name": "acetic acid", "adsorbate_formula": "C2H4O2", "surface": "bare tetragonal SrTiO₃(001), SrO-ended", "series": ["Adsorption of AcOH on bare TiO₂ and SrTiO₃, changing the form and face"], "definition": "The energy of the slab with one adsorbate, less those of the relaxed clean slab and the free adsorbate, so that a negative one means binding. It has no zero-point, thermal or spin–orbit term.", "method": "Plane-wave PAW DFT, with a dipole correction and Gaussian smearing of 0.01 eV, extrapolated to none. r²SCAN+rVV10 relaxed the slabs at a cutoff of 570 eV with a shifted 2×2 mesh. rev-vdW-DF2, RPBE-D3, HSE06-D3 and ωB97M-V are self-consistent single points on those structures, at 510 eV (570 for ωB97M-V). D3 is the dftd3 library's, with zero damping for RPBE and Becke–Johnson damping for HSE06. The free adsorbate is in a box, at Γ. The DFT code's cutoffs are the middle of a smooth edge, and its single points have its search for lower electronic states. The slab's runs have no spin, and that with the adsorbate was tested for a magnetic state.", "slab": "The slab was cut from the bulk crystal, with 5 planes, of which the lowest 2 are held. Its back is bare and relaxed. Its cell has 24 Sr, 56 O and 16 Ti, and one adsorbate on one side, which is 0.83 per nm².", "search": "The learned potential PET-MAD with D3 and another learned potential proposed poses from 240 starts and 48 further moves. DFT took a few steps in 13 trials, and went on to relax 6. The search was for the whole molecule, and didn't look for its reactions, whose products may lie much lower. Starts were put in contact, so a barrier may lie between the gas and a structure here.", "known_errors": "Against 25 measured energies of small molecules on bare MgO, TiO₂ and ZnO, r²SCAN+rVV10 passed our check. It missed them by 0.12 eV on average (20% of their mean), always binding too strongly, and changes between like cases by 0.08 eV (23%). The other methods' errors in the energies were 9% in rev-vdW-DF2, 17% in RPBE-D3, 24% in HSE06-D3 and 19% in ωB97M-V. In 76 adsorptions of molecules on silicon and, less often, its oxide and nitride, mostly weak ones, the mean differences from our values corrected to CCSD(T) were 8% (0.05 eV) for r²SCAN+rVV10, 10% for rev-vdW-DF2, 12% for ωB97M-V, 15% for RPBE-D3 and 17% for HSE06-D3. In 70 random cases, two searches that were at least as thorough as this one differed by over 0.05 eV in five (by up to 1.2 eV, or about 50%), and in a sixth only one of them found a minimum with the molecule whole. So a lower structure is missed in a few per cent or more. In 25 cases, 1.3 to 2 times the area moved the energy by 0.02 eV on average (1%), and 0.19 at most. In 27 cases on nine crystalline faces, a slab half as thick again moved it by 0.01 eV on average (1%) and 0.08 at most, but on rutile TiO₂(110) the thickness moved it by up to 0.3 eV (12%).", "notes": ["This slab is the plain cut of the crystal's low-temperature form, and leaves out any reconstruction of the real face."], "adsorption_energy_eV": {"r²SCAN+rVV10": -1.91, "rev-vdW-DF2": -1.67, "RPBE-D3": -1.49, "HSE06-D3": -1.94, "ωB97M-V": -1.93}, "agreement": "The 5 functionals agree on the sign. They span 0.45 eV, or 24% of r²SCAN+rVV10's value.", "lower_product_from_another_start": {"about": "So in r²SCAN+rVV10 the whole adsorbate is at best metastable. The barrier to this wasn't calculated and may be high, and other products may lie lower.", "binding": "It is split into C2H3O2 (bonded to the surface's Sr) and H (bonded to the surface's O). Within the adsorbate 1 O–H bond opened.", "energy_from_the_same_zero_eV": {"r²SCAN+rVV10": -2.62, "rev-vdW-DF2": -2.41, "RPBE-D3": -2.47, "HSE06-D3": -2.72, "ωB97M-V": -2.67}}, "log10_of_the_desorption_rate_per_s": {"about": "Only an estimate, which takes the binding energy for the barrier. Its prefactor of 1e16 per second is assumed, and could be off by two or three powers of ten. Each 0.1 eV of error in the energy is about another, and r²SCAN+rVV10 mostly binds too strongly, so the true rate is probably higher, and may lie outside the range. A reaction may come first.", "150 °C": {"r²SCAN+rVV10": -7, "range_over_the_functionals": [-7, -2]}, "300 °C": {"r²SCAN+rVV10": -1, "range_over_the_functionals": [-1, 3]}}, "in_r²SCAN+rVV10": {"geometry": {"about": "A bond here is a distance within 0.4 Å of the sum of two covalent radii, or 0.3 Å with H.", "binding": "2 of its O are each bonded to 2 Sr of the surface; 1 of its C is bonded to 1 O and 1 Sr of the surface.", "bonds_to_the_surface": {"adsorbate O (which had bonds to 1 C) to surface Sr (which had bonds to 8 O)": {"ang": [2.53, 2.59], "bond_index_ICOBI": [0.12, 0.11]}, "adsorbate C (which had bonds to 1 C and 2 O) to surface O (which had bonds to 4 Sr and 1 Ti)": {"ang": [1.37], "bond_index_ICOBI": [1.02]}, "adsorbate O (which had bonds to 1 C and 1 H) to surface Sr (which had bonds to 8 O)": {"ang": [2.59, 2.87], "bond_index_ICOBI": [0.1, 0.07]}, "adsorbate C (which had bonds to 1 C and 2 O) to surface Sr (which had bonds to 8 O)": {"ang": [3.05], "bond_index_ICOBI": [0.01]}}, "height_of_its_lowest_C_over_the_outermost_O_and_Sr_ang": 1.56, "its_most_changed_bonds_free_and_adsorbed_ang": {"C–O": [[1.356, 1.58], [1.203, 1.316]], "C–C": [[1.496, 1.535]], "C–H": [[1.085, 1.097], [1.09, 1.095], [1.091, 1.091]]}, "largest_move_in_the_slab_but_for_H_ang": {"O": 0.51}, "shortest_distance_to_its_periodic_images_ang": 8.11}, "parts_of_the_energy_eV": {"straining_the_slab": 1.08, "straining_the_adsorbate": 3.14, "joining_the_two_in_those_shapes": -6.13}, "rVV10's_term_within_the_whole_eV": -0.28, "bader_charges_e": {"net_on_the_adsorbate's_atoms": -0.34, "at_its_closest_bonds_before_and_after": {"surface O (which had bonds to 4 Sr and 1 Ti)": [-1.39, -1.33], "adsorbate O (which had bonds to 1 C)": [-1.23, -1.34], "adsorbate O (which had bonds to 1 C and 1 H)": [-1.15, -1.13], "adsorbate C (which had bonds to 1 C and 2 O)": [1.64, 1.63]}}, "dipole_of_the_free_adsorbate_debye": 1.77, "shift_of_the_vacuum_level_on_adsorption_eV": 0.39, "other_relaxed_structures": [{"binding": "1 of its O is bonded to 3 Sr and 1 Ti of the surface; 1 of its C is bonded to 1 O and 1 Sr of the surface; 1 of its O is bonded to 2 Sr of the surface. Within the slab 1 Ti–O and 2 Sr–O bonds opened.", "closest_bonds": ["adsorbate O (which had bonds to 1 C) to surface Sr (which had bonds to 8 O), 2.50 Å", "adsorbate C (which had bonds to 1 C and 2 O) to surface O (which had bonds to 4 Sr and 1 Ti), 1.32 Å"], "energy_from_the_same_zero_eV": -1.9}], "structure": {"about": "In Å, from the slab's nearest atom, with z along the outward normal.", "cell_ang": [[11.005, 0.0, 0.0], [0.0, 11.005, 0.0], [0.0, 0.0, 29.0]], "adsorbate": ["C -0.53 -0.27 2.32", "C 0.55 -0.24 1.23", "O 1.41 -1.24 1.28", "O 1.35 1.10 1.48", "H -0.08 -0.37 3.31", "H -1.16 -1.16 2.16", "H -1.15 0.63 2.30", "H 1.76 1.03 2.35"], "nearest_atoms_of_the_slab": ["O 0.00 0.00 0.00", "Sr 0.44 -2.94 -0.33", "Sr 0.38 2.64 -0.37", "Sr 3.20 -0.21 -0.29", "O 3.34 -3.02 -0.30", "Sr -2.45 -0.14 -0.44", "O 3.34 2.75 -0.29", "O -2.35 -2.91 -0.27", "O 1.71 -1.54 -2.02", "O -2.36 2.65 -0.28", "O 1.83 1.16 -2.01", "Ti 0.41 -0.14 -2.30"]}}, "orbital_levels_from_the_vacuum_eV": {"about": "A thin slab's edges differ from a thick crystal's, and may be those of either face. An empty level within 1.2 eV of the vacuum is left out.", "r²SCAN+rVV10": {"clean_slab_over_the_whole_zone": {"highest_filled": -4.12, "lowest_empty": -1.72}, "free_adsorbate": {"highest_filled": -6.82}, "clean_slab_on_the_mesh": {"highest_filled": -4.13, "lowest_empty": -1.39}, "with_the_adsorbate_on_the_mesh": {"highest_filled": -4.49, "lowest_empty": -1.77, "shares_of_those_on_the_adsorbate": [0.0, 0.0]}}, "HSE06": {"clean_slab_over_the_whole_zone": {"highest_filled": -4.76, "lowest_empty": -1.23}, "free_adsorbate": {"highest_filled": -7.8}, "with_the_adsorbate_on_the_mesh": {"highest_filled": -5.15, "lowest_empty": -1.28, "shares_of_those_on_the_adsorbate": [0.0, 0.0]}}}, "runs_below": "They are those on the slab with its adsorbate, and any that ran out of memory. The references' had like inputs, and are left out with their warnings. The first steps were stopped after six on purpose, which the DFT code can call a failure.", "run_times": ["relaxations with a learned potential, and not DFT (104 atoms): 42 s on one shared H100.", "search for poses with the learned potential PET-MAD-S 1.6.0 and D3 (104 atoms): 1,362 s on 16 vCPUs (AMD EPYC).", "r²SCAN+rVV10 first steps from several poses in the DFT code, 4 runs (104 atoms): 652 to 1,379 s each on 8 vCPUs (AMD EPYC, Intel Xeon).", "r²SCAN+rVV10 relaxation, 6 runs (104 atoms): 257 to 1,897 s each on 8 vCPUs (AMD EPYC, Intel Xeon).", "r²SCAN+rVV10 single point, 3 runs (104 atoms): 643 to 1,748 s each on 16 vCPUs (AMD EPYC, Intel Xeon).", "rev-vdW-DF2 and RPBE single points, 2 runs (104 atoms): 123 to 139 s each on 8 vCPUs (AMD EPYC).", "run in the DFT code that needed more memory, 4 runs: 623 to 2,457 s each on 8 vCPUs (AMD EPYC, Intel Xeon).", "HSE06 single point, 2 runs (104 atoms): 731 to 1,499 s each on 16 vCPUs (AMD EPYC, Intel Xeon).", "ωB97M-V single point, 2 runs (104 atoms): 3,233 to 3,985 s each on 16 vCPUs (AMD EPYC, Intel Xeon)."]}